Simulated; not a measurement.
{"material": "amorphous SiO₂/largely crystalline HfO₂ with an oxide layer of Y", "family": "dipole layers between amorphous silica and largely crystalline hafnia", "design": {"dopant": "Y", "codopant": null, "share": 50}, "added_cations_1e14_per_cm2": {"Y": 7.26}, "method": "Learned potentials made this structure. NEP89 quenched the two films, and PET-MAD relaxed them, and then, with every mass set to 25 u, melted the middle of the stack at 5000 K, held it at 3200 K for 4.5 ps, cooled it to 1400 K in 9 ps and then to 100 K, and relaxed it. r²SCAN at 500 eV (PAW, Γ point, dipole correction) then relaxed it for up to 12 steps, towards 0.12 eV/Å. Atoms tagged 0 stayed where the potentials put them, and those tagged 2 moved as one body. The undoped stacks' and crystalline oxides' values were calculated beforehand in the DFT code, with the same PAW files. A threshold shift is the vacuum step of a blank, which is the same stack with a layer of HfO₂, less this stack's.", "check_against_measurements": "This method missed its check: for six elements, differences between mean shifts were 0.32 V off, where 0.25 was allowed and predicting no change gives 0.44. That supports a large change's direction, and not its size. The other quantities are unchecked. Measured with Y alone, in other stacks: −0.14 V for 0.1 nm of its oxide, and −0.22 V for 0.7 nm (Zheng et al., IEEE Transactions on Electron Devices, 2022).", "limits": "There is no silicon channel, gate metal or fixed charge, and the layer was put at the interface by hand. The potentials have no explicit long-range electrostatics. PET-MAD's energies favour large dipoles more than r²SCAN's do, so it probably exaggerates differences between layers. The slab's free faces can set its gap. The melt's height is fixed by an assumed volume for each oxide, which the added thickness mostly repeats.", "note": "This is one small glass. Its step scatters from glass to glass by 0.6 to 1.2 V, depending on the layer, so only the mean of many is a prediction. A state's shares are as the DFT code divides it among the atoms, and another division would give other shares.", "zero_of_the_shifts": "The blank only adds HfO₂ to HfO₂, which should shift nothing, yet its vacuum step lies 0.26 ± 0.05 V from that of the stack with no layer, for an unknown cause. So the zero of these shifts is unsure by about that much, and those from the blank were mostly more negative than the measured ones.", "threshold_shift_of_all_cells_V": {"mean": -0.468, "standard_error": 0.07, "cells": 128, "mean_from_the_stack_with_no_layer": -0.203}, "r2SCAN": {"vacuum_step_hafnia_less_silica_eV": -2.034, "slab_gap_eV": 3.817, "highest_filled_state_shares": {"O": 0.95, "Si": 0.04, "Hf": 0.0, "Y": 0.01}, "lowest_empty_state_shares": {"O": 0.43, "Si": 0.0, "Hf": 0.57, "Y": 0.0}, "threshold_shift_V": 1.066, "largest_force_left_eV_per_angstrom": 0.092, "dopants": {"Y": {"effective_coordination_number": 5.59, "oxygen_bond_angstrom": 2.271, "share_of_its_oxygens_on_Si": 0.38, "share_of_its_oxygens_on_Hf": 0.66}}, "Si_O_Si_bridges": 43, "oxygens_on_one_Si": 10, "O_O_bonds": 0}, "structure_from_the_learned_potentials": {"cell_angstrom": [10.5, 10.5, 29.0], "elements": "O O O Si O O Si O O Si Si Si O O Si Si O Si O Si O Si Si Si O O Si O Si O O O Si Si O O Si O O Si O O Si O O O O O O O O O O Si O Si Si O O Si O O O O O O O O Si O O O O Hf Hf O O O O O O O O Hf Hf O O Hf O O O Hf O O O O Hf Hf O O O O Hf O Hf O O O Hf O Hf Hf O O O O O Hf Hf Hf O O O Hf Hf O O Hf O Hf O O O Hf O Hf O O O O Hf O Hf O O Y O Y O Y O O O Y O Y O O Y O Y Y O O", "tags": "01101111001111000100001000001101110101111011110100001100111001111000101021211221222121121211111111222211122221221211122112212211122222112112221111111111111111111111", "positions_angstrom": [[9.99, 1.163, 5.259], [6.204, 1.646, 10.333], [6.545, 1.22, 15.349], [6.334, 0.602, 7.049], [10.361, 8.433, 9.229], [7.215, 2.904, 12.74], [7.976, 3.989, 11.859], [1.378, 9.14, 11.395], [8.33, 4.993, 7.751], [7.31, 4.896, 9.015], [10.311, 1.711, 9.141], [3.972, 8.974, 9.386], [7.879, 10.173, 10.85], [0.377, 2.773, 10.182], [10.016, 8.405, 7.639], [2.273, 7.023, 6.869], [2.165, 5.665, 5.971], [7.02, 6.79, 11.494], [5.89, 4.426, 8.335], [10.462, 2.546, 6.048], [2.137, 4.033, 8.04], [7.879, 7.685, 5.825], [3.299, 3.766, 11.528], [8.198, 4.75, 6.134], [9.816, 9.944, 7.139], [5.176, 10.099, 6.497], [4.969, 8.501, 6.719], [7.59, 0.715, 6.03], [8.279, 9.451, 12.215], [7.051, 6.316, 9.909], [8.616, 7.689, 7.263], [3.686, 2.373, 10.791], [0.454, 4.05, 11.129], [0.736, 9.211, 12.915], [2.608, 6.528, 8.394], [8.179, 7.874, 11.86], [9.007, 10.452, 5.814], [3.392, 4.879, 10.337], [4.019, 8.279, 10.787], [7.44, 0.763, 9.774], [5.11, 10.239, 17.893], [3.49, 7.952, 6.274], [6.575, 10.186, 14.786], [0.274, 9.667, 16.575], [8.731, 1.614, 9.392], [7.296, 10.03, 13.359], [8.546, 9.016, 5.062], [9.611, 4.184, 12.018], [6.987, 0.029, 8.414], [0.841, 7.789, 6.918], [8.214, 6.169, 5.292], [1.482, 3.083, 5.687], [4.704, 0.489, 12.2], [4.703, 1.113, 10.696], [6.249, 7.796, 5.981], [5.566, 3.624, 6.936], [2.247, 5.184, 9.213], [5.719, 7.295, 12.339], [0.622, 0.386, 9.527], [2.477, 4.132, 6.455], [10.492, 2.224, 7.631], [7.786, 3.928, 10.222], [4.342, 0.072, 9.532], [2.4, 9.088, 8.914], [7.301, 5.414, 12.37], [5.664, 2.043, 7.249], [4.088, 3.887, 6.308], [4.992, 8.235, 8.308], [1.077, 9.373, 9.799], [6.736, 4.058, 5.888], [0.854, 5.267, 10.09], [9.41, 3.754, 5.704], [3.672, 0.332, 21.924], [2.163, 0.398, 15.634], [2.259, 5.588, 22.409], [9.95, 8.79, 19.251], [2.284, 8.961, 20.199], [8.88, 2.09, 23.889], [8.882, 9.086, 23.89], [1.972, 5.834, 20.322], [1.144, 0.339, 22.124], [6.395, 3.84, 22.124], [0.822, 9.09, 23.936], [6.038, 5.377, 17.113], [10.176, 0.338, 23.516], [3.119, 3.587, 18.217], [1.377, 2.039, 16.597], [2.26, 9.088, 22.41], [5.076, 4.192, 15.756], [8.881, 5.59, 23.891], [2.599, 0.515, 18.325], [8.232, 3.994, 19.393], [2.768, 9.138, 16.506], [3.519, 1.724, 15.056], [7.45, 5.597, 20.347], [7.965, 2.078, 20.12], [6.482, 7.371, 19.88], [10.064, 5.208, 17.241], [8.923, 7.333, 21.932], [3.63, 9.086, 23.882], [8.924, 0.334, 21.933], [0.822, 2.089, 23.937], [8.863, 0.205, 19.798], [4.788, 8.473, 19.749], [1.365, 2.295, 18.66], [6.396, 0.341, 22.124], [3.67, 3.836, 21.926], [1.142, 3.838, 22.121], [4.923, 7.338, 23.511], [9.72, 5.824, 19.166], [7.512, 9.09, 22.417], [2.258, 2.09, 22.409], [7.523, 9.07, 20.328], [6.07, 2.089, 23.937], [7.124, 9.177, 15.883], [4.26, 3.978, 12.829], [2.516, 2.292, 20.331], [4.923, 0.338, 23.51], [10.176, 3.838, 23.515], [4.058, 10.479, 19.613], [1.27, 5.098, 16.148], [1.145, 7.338, 22.123], [6.397, 7.34, 22.126], [4.304, 3.567, 19.834], [4.923, 3.838, 23.51], [6.07, 5.588, 23.938], [8.072, 0.216, 18.026], [3.397, 6.997, 19.411], [3.664, 7.184, 14.478], [7.51, 2.09, 22.416], [3.628, 2.087, 23.88], [3.63, 5.59, 23.881], [0.823, 5.587, 23.936], [10.176, 7.338, 23.515], [4.258, 6.557, 17.575], [0.33, 7.112, 20.049], [3.672, 7.334, 21.925], [6.179, 3.716, 18.631], [10.187, 3.445, 18.613], [8.921, 3.837, 21.933], [7.511, 5.589, 22.418], [6.07, 9.091, 23.937], [1.225, 9.51, 18.299], [6.267, 6.564, 15.589], [6.973, 7.25, 18.016], [8.715, 8.643, 17.132], [0.22, 0.7, 19.233], [2.915, 3.641, 16.028], [8.111, 4.602, 17.333], [6.345, 1.445, 17.684], [9.849, 6.947, 16.417], [1.511, 7.402, 18.339], [5.023, 9.723, 14.589], [5.351, 2.111, 13.657], [1.759, 3.817, 12.096], [4.975, 8.367, 16.406], [5.078, 1.685, 19.705], [4.804, 5.651, 19.948], [1.557, 7.341, 15.592], [1.742, 10.201, 13.792], [4.016, 8.807, 12.798], [5.266, 5.772, 13.882], [9.758, 9.833, 12.733], [0.808, 7.808, 13.663]]}, "structure_after_r2SCAN": {"cell_angstrom": [10.5, 10.5, 29.0], "elements": "O O O Si O O Si O O Si Si Si O O Si Si O Si O Si O Si Si Si O O Si O Si O O O Si Si O O Si O O Si O O Si O O O O O O O O O O Si O Si Si O O Si O O O O O O O O Si O O O O Hf Hf O O O O O O O O Hf Hf O O Hf O O O Hf O O O O Hf Hf O O O O Hf O Hf O O O Hf O Hf Hf O O O O O Hf Hf Hf O O O Hf Hf O O Hf O Hf O O O Hf O Hf O O O O Hf O Hf O O Y O Y O Y O O O Y O Y O O Y O Y Y O O", "tags": "01101111001111000100001000001101110101111011110100001100111001111000101021211221222121121211111111222211122221221211122112212211122222112112221111111111111111111111", "positions_angstrom": [[9.99, 1.163, 5.259], [6.265, 1.458, 10.519], [6.798, 0.71, 15.255], [6.334, 0.602, 7.049], [10.356, 8.427, 9.225], [7.555, 2.928, 12.735], [8.202, 4.027, 11.801], [1.374, 9.212, 11.329], [8.33, 4.993, 7.751], [7.31, 4.896, 9.015], [10.282, 1.744, 9.13], [3.907, 8.849, 9.36], [8.248, 10.206, 10.784], [0.355, 2.801, 10.169], [10.016, 8.405, 7.639], [2.273, 7.023, 6.869], [2.165, 5.665, 5.971], [7.158, 6.799, 11.375], [5.89, 4.426, 8.335], [10.462, 2.546, 6.048], [2.137, 4.033, 8.04], [7.879, 7.685, 5.825], [3.42, 3.538, 11.372], [8.198, 4.75, 6.134], [9.816, 9.944, 7.139], [5.176, 10.099, 6.497], [4.969, 8.501, 6.719], [7.59, 0.715, 6.03], [8.446, 9.387, 12.142], [7.091, 6.332, 9.816], [8.616, 7.689, 7.263], [3.671, 2.143, 10.598], [0.608, 4.045, 11.12], [0.874, 8.995, 12.866], [2.608, 6.528, 8.394], [8.342, 7.841, 11.702], [9.007, 10.452, 5.814], [3.525, 4.725, 10.248], [3.834, 7.997, 10.674], [7.516, 0.722, 9.773], [5.422, 9.567, 17.452], [3.49, 7.952, 6.274], [6.626, 9.737, 14.611], [0.454, 8.563, 16.225], [8.686, 1.699, 9.312], [7.226, 9.896, 13.102], [8.546, 9.016, 5.062], [9.799, 4.279, 12.022], [6.987, 0.029, 8.414], [0.841, 7.789, 6.918], [8.214, 6.169, 5.292], [1.482, 3.083, 5.687], [4.668, 0.279, 12.206], [4.719, 0.912, 10.726], [6.249, 7.796, 5.981], [5.566, 3.624, 6.936], [2.342, 5.162, 9.205], [5.836, 7.244, 12.178], [0.562, 0.406, 9.509], [2.477, 4.132, 6.455], [10.492, 2.224, 7.631], [7.869, 3.946, 10.201], [4.44, -0.129, 9.567], [2.375, 9.14, 8.85], [7.482, 5.437, 12.252], [5.664, 2.043, 7.249], [4.088, 3.887, 6.308], [4.992, 8.235, 8.308], [1.056, 9.406, 9.748], [6.736, 4.058, 5.888], [1.006, 5.286, 10.139], [9.41, 3.754, 5.704], [4.095, -0.547, 21.438], [2.998, -0.146, 15.469], [2.683, 4.71, 21.923], [10.338, 7.945, 18.938], [2.704, 8.18, 19.694], [9.304, 1.211, 23.403], [9.306, 8.207, 23.404], [2.347, 4.96, 19.858], [1.568, -0.54, 21.638], [6.819, 2.961, 21.638], [1.246, 8.211, 23.45], [6.508, 4.614, 16.589], [10.599, -0.541, 23.03], [3.471, 2.856, 17.861], [1.856, 1.399, 16.158], [2.684, 8.21, 21.924], [5.528, 3.582, 15.175], [9.304, 4.711, 23.405], [2.936, -0.23, 17.738], [8.639, 3.172, 18.918], [3.043, 8.283, 16.304], [4.079, 1.33, 14.838], [7.834, 4.75, 19.88], [8.346, 1.212, 19.575], [6.774, 6.502, 19.444], [10.42, 4.38, 16.726], [9.347, 6.454, 21.446], [4.054, 8.207, 23.396], [9.347, -0.545, 21.447], [1.245, 1.211, 23.451], [9.29, -0.717, 19.32], [5.116, 7.635, 19.089], [1.737, 1.514, 18.189], [6.82, -0.538, 21.638], [4.094, 2.957, 21.44], [1.566, 2.96, 21.635], [5.347, 6.46, 23.025], [10.051, 4.952, 18.677], [7.935, 8.211, 21.931], [2.682, 1.211, 21.923], [7.865, 8.178, 19.869], [6.493, 1.21, 23.452], [7.284, 8.517, 15.38], [4.481, 3.621, 12.592], [2.924, 1.32, 19.852], [5.347, -0.541, 23.024], [10.599, 2.959, 23.029], [4.344, 9.718, 19.136], [1.629, 4.459, 15.682], [1.569, 6.459, 21.637], [6.82, 6.461, 21.64], [4.727, 2.776, 19.39], [5.347, 2.959, 23.024], [6.494, 4.709, 23.452], [8.435, -0.735, 17.597], [3.72, 6.14, 18.884], [3.9, 6.718, 14.204], [7.934, 1.211, 21.93], [4.052, 1.208, 23.394], [4.054, 4.711, 23.395], [1.247, 4.709, 23.45], [10.599, 6.459, 23.029], [4.589, 5.594, 17.09], [0.646, 6.215, 19.601], [4.096, 6.455, 21.439], [6.521, 2.945, 18.204], [10.549, 2.62, 18.124], [9.344, 2.958, 21.447], [7.934, 4.71, 21.932], [6.494, 8.212, 23.451], [1.549, 8.664, 17.832], [6.611, 5.971, 15.199], [7.332, 6.386, 17.598], [8.904, 7.783, 16.563], [0.586, -0.11, 18.697], [3.354, 3.176, 15.703], [8.461, 3.727, 16.851], [6.815, 0.693, 17.499], [10.02, 6.052, 15.901], [1.788, 6.518, 17.913], [5.018, 9.342, 14.582], [5.824, 1.873, 13.507], [1.92, 3.675, 12.027], [5.21, 7.604, 16.111], [5.457, 0.878, 19.352], [5.171, 4.873, 19.533], [1.709, 6.749, 15.189], [2.051, 9.757, 13.783], [4.018, 8.5, 12.662], [5.49, 5.41, 13.488], [9.855, 9.61, 12.926], [1.014, 7.474, 13.3]]}, "run_times": ["melt and quench of 2 cells with the learned potential PET-MAD, 64 runs (164 atoms): 2,638 to 8,267 s each on 4 vCPUs (AMD EPYC, Intel Xeon).", "r²SCAN relaxation, 128 runs (164 atoms): 107 to 719 s each on 16 vCPUs (AMD EPYC, Intel Xeon).", "HSE06 single point, 4 runs (164 atoms): 399 to 619 s each on 16 vCPUs (AMD EPYC, Intel Xeon)."]}